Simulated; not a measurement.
{"formula": "Tl3Mn2PaTe6", "space_group": "C2/m", "property": "electric field gradients and quadrupole couplings", "method": {"name": "r²SCAN+rVV10", "program": "dft", "known_error": "In our tests on 74 crystals, none a known magnet or with a U, 83 quadrupole couplings lay typically 10% from the measured ones, but small ones can be far off, and in four salts with nearly degenerate d orbitals Fe's Mössbauer splittings were mostly 1.6 to 3 times too large."}, "notes": ["The gradients are for atoms at rest. Vzz is the tensor's principal value of largest size. A coupling is the size of eQVzz/h, for the isotope's tabulated quadrupole moment Q (Stone, IAEA, INDC(NDS)-0833, 2021). A site's number counts its element's sites in the structure's order.", "Spin–orbit coupling is left out, which can move the gradients at and beside Tl, Pa and Te. In our tests it moved some heavy elements' by next to nothing, and Bi's in Bi₂Se₃ by over half.", "We haven't compared a gradient at Tl1 and Tl2 with measurement, so the known error doesn't cover it.", "The gradients are those of the magnetic state, whose order, uneven filling of the orbitals or slight distortion can give a site a gradient or an asymmetry that the structure's symmetry forbids. Where it makes a site's atoms differ, the largest is given. An NQR line leaves out the hyperfine field of that order, which would split it.", "The remaining notes are on the crystal's structure and ground state.", "Few compounds of Pa have been made, so a missing competing phase is likelier than usual.", "Without a U, the gap in r²SCAN+rVV10 of a compound with moments on an open d shell can be several times too narrow.", "With spin–orbit coupling a gap in r²SCAN+rVV10 is usually too narrow, so it needn't be nearer the real one than the gap without.", "r²SCAN+rVV10 can choose the wrong magnetic order, or give one to a crystal that really has none."], "values": {"sites": {"Tl1": {"Vzz_1e21_V_per_m2": -5.62, "asymmetry": 0.52}, "Tl2": {"Vzz_1e21_V_per_m2": -5.62, "asymmetry": 0.27}, "Mn": {"Vzz_1e21_V_per_m2": 0.176, "asymmetry": 0.2, "Vzz_axis": "at 77° to its shortest bond (to Te)", "isotope": "55Mn", "quadrupole_coupling_size_MHz": 1.4, "highest_NQR_line_MHz": 0.418}, "Pa": {"Vzz_1e21_V_per_m2": null}, "Te1": {"Vzz_1e21_V_per_m2": -11.2, "asymmetry": 0.45}, "Te2": {"Vzz_1e21_V_per_m2": -11.4, "asymmetry": 0.45}}}, "structure": {"cell": {"a": 7.324, "b": 12.673, "c": 8.487, "beta": 106.75}, "sites": [["Tl", "2a", 0, 0, 0], ["Tl", "4g", 0, 0.3378, 0], ["Mn", "4h", 0, 0.1677, 0.5], ["Pa", "2d", 0, 0.5, 0.5], ["Te", "4i", 0.2265, 0, 0.7039], ["Te", "8j", 0.2386, 0.3297, 0.706]], "relaxed_in": "r²SCAN+rVV10", "starting_structure": "a calculated one from the Alexandria database"}, "ground_state": {"method": "r²SCAN+rVV10", "program": "dft", "energy_above_hull_meV_per_atom": 0, "magnetic_order": "antiferromagnetic"}, "notes_on_the_results": {"notes": ["In 10²¹ V/m², Vzz comes out as −0.67 (asymmetry 0.20) at Pa. That isn't given as a value, since the f shell may be partly filled, and this calculation can't be relied on for which of its orbitals are filled.", "By Löwdin's projections, Mn's d orbitals hold 5.38 electrons, and dxy + dx²−y² − (dxz + dyz)/2 − dz² is 0.00, with z along the axis of Vzz. These counts move charge from anions to cations, so they compare only between sites with like neighbours, and to about 0.03 electron. A positive imbalance makes Vzz more positive, but uneven p orbitals, which aren't counted, often outweigh it."]}, "run_times": {"this_property": ["r²SCAN+rVV10 single point with electric field gradients (12 atoms, 100 k-points, spin-polarised): 60 s on 16 vCPUs (Intel Xeon).", "r²SCAN+rVV10 single point (12 atoms, 100 k-points, spin-polarised): 49 s on 16 vCPUs (Intel Xeon).", "Together these used 29 vCPU-minutes."]}}